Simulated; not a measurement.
{"subject": "A step of wet etching: the Si–Si bond of Si(SiH₃)F₂–SiH₃, attacked in water by water, helped by HF, with 3 further water molecules", "context": "The cluster is a free molecule that stands for one site of silicon, with no lattice to hold it. The etchant is met in dilute HF. Clusters and etchants are crossed systematically, so this needn't be a workable etch, and one step's rate isn't a film's etch rate.", "cluster_smiles": "F[Si:1](F)([SiH3])[SiH3:2]", "etchant_smiles": "[OH2:3].F", "numbered_atoms": "1 is the centre, 2 leaves it, and 3 or an atom like it attacks. Protons on N, O, S and halogens are free to move, so the names are of the starting forms.", "total_charge": 0, "method": {"search": "A learned potential (OrbMol-v2), with a correction for the solvent that we fitted to DFT, searched at random for the complexes, intermediates and saddles, with protons passing directly or by way of the other molecules. It kept only paths on which the named etchant breaks the named bond, though a water may bind the centre too, and which leave the cluster's other bonds whole. So an attack by another of the molecules, on another bond or on a capping group may be faster. Most of that search ran on a quicker network that we taught to copy the potential, which then refined the lowest. All structures are closed shells, so no path by way of radicals, or of the solid's own electrons and holes, was searched.", "structures_and_vibrations": "B3LYP-D4 in PySCF, in a C-PCM continuum of water with SMD's radii (but at least 2 Å for metals), then converged the lowest candidates, followed each saddle downhill to both its ends by relaxations in short steps, and gave the vibrations, by differences of its forces. Its basis is def2-SVP on H to F, and def2-TZVP on heavier atoms without the main groups' f functions, with diffuse functions on N, chalcogens and halogens. Every structure, vibration and energy here is from DFT or beyond. ", "energies": "Final energies are single points by PySCF, in the def2-TZVPD basis with density fitting, in SMD's continuum of water at 25 °C, with SMD18's radii for Br and I and at least 2 Å for each metal. Elements past Kr have def2's scalar-relativistic core potentials, and there is no other relativity, no spin–orbit coupling and no counterpoise correction. The second continuum is C-PCM, with 1.2 times the van der Waals radii (1.32 Å for H, and at least 2.4 Å for metals) and no surface tensions. The values in a vacuum are on the same structures. There most ions with two or more negative charges don't bind their last electrons, which only the basis holds in. CCSD(T) is a composite estimate of its basis limit in a vacuum, with ωB97M-V's solvation energy added: Hartree–Fock in quadruple zeta, MP2's correlation extrapolated from triple and quadruple zeta (both by PySCF), and Psi4's DLPNO-CCSD(T) less its local MP2 in triple zeta, with its normal cut-offs, but for a tight one on pairs and looser ones on triples. The bases are jun-cc-pV(n+d)Z for H, B to F and Al to Cl, cc-pwCVnZ for the d block, and aug-cc-pwCVnZ less its highest diffuse shell for the heavier p block, with core potentials from Cu on. The d block's outer cores and the heavier p block's d shells are correlated, and other cores are frozen. On 14 small reactions of ours, the local approximation was 0.014 eV (0.6% of their mean size) from canonical CCSD(T) on average, and at most 0.04 eV (3%), and bound every complex a little too weakly.", "charges_and_bond_orders": "Charges, Wiberg's bond orders (both in intrinsic atomic orbitals) and frontier levels are ωB97M-V's in SMD. Atoms are numbered by their lines in that point's own structure, and angles are in degrees.", "free_energies": "A free energy adds to each method's energy the zero-point and thermal terms of a rigid rotor and harmonic oscillator, with Grimme's free-rotor entropy for soft modes, at 1 mol/L. Each state is the lowest arrangement that was found for it, with no symmetry number or entropy of conformers, so values are for one bond. Changes of conformer and of hydrogen bonds, the moves of protons away from an intermediate's centre or within the reactants' and products' complexes, and a metal's uptake of water are all taken to be fast.", "barriers_and_rates": "The barrier is the largest rise in free energy along the path, from the separate reactants, their complex, or any intermediate that is reached before that rise's top. B3LYP-D4, with estimated thermal terms, judges which minima off the path are so reached. But where such a minimum seemed deep enough to raise the barrier, and its way in lay within about 30 kJ/mol of that top, ωB97M-V at 25 °C settles it for all methods. Every method's barrier is along the path that is lowest by ωB97M-V, which needn't be its own lowest. Rates are Eyring's, with no tunnelling or recrossing. The continuum is that of pure water at 25 °C at every temperature, which is a rough stand-in for a hot or concentrated bath, and its own entropy is counted in the energy. Bringing molecules together costs a gas's entropy here, so a barrier from the separate reactants probably grows too fast with temperature, by roughly 15 kJ/mol in 100 K, and these rates give no reliable activation energy."}, "known_errors": "These calculations missed their check against measurements, in every method. On 31 measured rates of molecules in water, ωB97M-V's barriers are 13 kJ/mol (17%) off on average, which is over a hundredfold in rate. It orders 49 of 53 clearly different pairs of molecules' rates rightly, but its differences are about as far off as the measured ones are large. Against 19 etch rates of Si, Ge and their compounds, each taken as one site's barrier, it's 27 kJ/mol (30%) off, and orders only 16 of 21 clear pairs rightly, so it doesn't predict selectivities. Its 22 activation energies are 30 kJ/mol (51%) too low on average. No molecule tested an oxidation, fluoride's attack on Si, or any bond of Si or Ge but Si–O, and nothing tested HfO₂, ZrO₂, a low-k film or any III–V compound but AlN. For Si–Si and Si–H bonds, ωB97M-V's barriers are 4 kJ/mol (5%) off on average against five etch rates of silicon, in baths with no oxidant. Water's own path also runs in such a bath, so a barrier above water's doesn't mean that this etchant slows the step. In our own tests, three new searches in place of the one, with an earlier and less thorough way of following them up, moved 102 barriers by 4 kJ/mol (6%) on average, 13 of them by over 10, and by at most 26. Converging and vibrating the structures again in a triple-zeta basis on every atom moved 21 smaller cases' barriers by 1.2 kJ/mol (1.4%) on average, and by at most 4. The forces leave out the grid's response. Adding it, on a finer grid, moved 34 structures' free energies by 0.3 kJ/mol on average (0.4% of a typical barrier), and by at most 3.", "separate_reactants": {"about": "The zero of every level is the cluster alone at 1 mol/L, and the etchant together with its waters at 1 mol/L, each in the continuum.", "cluster": {"centre": "Si2", "centre's_charge": 1.17, "centre's_neighbours": [{"atoms": "Si2–Si5", "group": "SiH₃, which leaves", "length_ang": 2.356, "bond_order": 0.94, "charge": 0.35}, {"atoms": "Si2–F1", "group": "F", "length_ang": 1.63, "bond_order": 0.62, "charge": -0.58, "hydrogen_bonds_accepted": 0, "angle_from_the_leaving_atom": 108}, {"atoms": "Si2–F3", "group": "F", "length_ang": 1.63, "bond_order": 0.62, "charge": -0.58, "hydrogen_bonds_accepted": 0, "angle_from_the_leaving_atom": 108}, {"atoms": "Si2–Si4", "group": "SiH₃", "length_ang": 2.356, "bond_order": 0.94, "charge": 0.35, "angle_from_the_leaving_atom": 120}], "highest_filled_eV": -9.652, "lowest_empty_eV": 0.825}, "etchant_with_its_waters": {"molecules": "HF + 4 H₂O", "highest_filled_eV": -11.544, "imaginary_modes_counted_as_real_per_cm": ["13i"]}}, "mechanism": "associative: the centre takes a new group, and the bond breaks afterwards", "lowest_path_found": [{"point": "the reactants' complex", "molecules": "Si₃H₆F₂ + HF + 4 H₂O", "free_energy_at_25_C_kJ_per_mol": {"ωB97M-V": 29.4, "PBE0-D3(BJ)": 33.9, "r²SCAN-D4": 29.5, "LC-ωPBE-D3(BJ)": 32.8, "CCSD(T)": 35.0, "ωB97M-V in C-PCM": 34.8}, "energy_without_thermal_terms_by_ωB97M-V_kJ_per_mol": -30.9, "centre": "Si2", "centre's_charge": 1.14, "centre's_neighbours": [{"atoms": "Si2–Si5", "group": "SiH₃, which leaves", "length_ang": 2.353, "bond_order": 0.94, "charge": 0.36}, {"atoms": "Si2–F1", "group": "F", "length_ang": 1.64, "bond_order": 0.6, "charge": -0.57, "hydrogen_bonds_accepted": 1, "angle_from_the_leaving_atom": 111}, {"atoms": "Si2–F3", "group": "F", "length_ang": 1.644, "bond_order": 0.59, "charge": -0.6, "hydrogen_bonds_accepted": 0, "angle_from_the_leaving_atom": 106}, {"atoms": "Si2–Si4", "group": "SiH₃", "length_ang": 2.354, "bond_order": 0.94, "charge": 0.36, "angle_from_the_leaving_atom": 122}]}, {"point": "saddle 1", "what": "Between the two ends of its descents, Si2–O6 forms and H19 moves from O6 to O10.", "unstable_mode_per_cm": "339i", "that_mode_mostly_changes": ["O6–H19", "O10–H19"], "free_energy_at_25_C_kJ_per_mol": {"ωB97M-V": 57.1, "PBE0-D3(BJ)": 55.4, "r²SCAN-D4": 47.8, "LC-ωPBE-D3(BJ)": 55.2, "CCSD(T)": 70.6, "ωB97M-V in C-PCM": 66.2}, "energy_without_thermal_terms_by_ωB97M-V_kJ_per_mol": 2.1, "centre": "Si2", "centre's_charge": 1.15, "centre's_neighbours": [{"atoms": "Si2–Si5", "group": "SiH₃, which leaves", "length_ang": 2.351, "bond_order": 0.93, "charge": 0.33}, {"atoms": "Si2–F1", "group": "F", "length_ang": 1.648, "bond_order": 0.59, "charge": -0.6, "hydrogen_bonds_accepted": 0, "angle_from_the_leaving_atom": 116}, {"atoms": "Si2–F3", "group": "F", "length_ang": 1.7, "bond_order": 0.51, "charge": -0.64, "hydrogen_bonds_accepted": 0, "angle_from_the_leaving_atom": 97}, {"atoms": "Si2–Si4", "group": "SiH₃", "length_ang": 2.354, "bond_order": 0.93, "charge": 0.33, "angle_from_the_leaving_atom": 125}, {"atoms": "Si2–O6", "group": "OH", "length_ang": 2.117, "bond_order": 0.3, "charge": -0.75, "hydrogen_bonds_accepted": 2, "angle_from_the_leaving_atom": 86}], "other_changing_bonds": [{"atoms": "O6–H19", "length_ang": 1.314, "bond_order": 0.33}, {"atoms": "O10–H19", "length_ang": 1.127, "bond_order": 0.5}]}, {"point": "intermediate 1", "what": "an adduct", "molecules": "Si₃H₇OF₂⁻ + HF + H₃O⁺ + 2 H₂O", "free_energy_at_25_C_kJ_per_mol": {"ωB97M-V": 40.9, "PBE0-D3(BJ)": 41.7, "r²SCAN-D4": 33.6, "LC-ωPBE-D3(BJ)": 40.9, "CCSD(T)": 55.8, "ωB97M-V in C-PCM": 55.3}, "energy_without_thermal_terms_by_ωB97M-V_kJ_per_mol": -26.7, "centre": "Si2", "centre's_charge": 1.16, "centre's_neighbours": [{"atoms": "Si2–Si5", "group": "SiH₃, which leaves", "length_ang": 2.355, "bond_order": 0.92, "charge": 0.32}, {"atoms": "Si2–F1", "group": "F", "length_ang": 1.742, "bond_order": 0.46, "charge": -0.66, "hydrogen_bonds_accepted": 0, "angle_from_the_leaving_atom": 90}, {"atoms": "Si2–F3", "group": "F", "length_ang": 1.841, "bond_order": 0.37, "charge": -0.61, "hydrogen_bonds_accepted": 2, "angle_from_the_leaving_atom": 91}, {"atoms": "Si2–Si4", "group": "SiH₃", "length_ang": 2.354, "bond_order": 0.92, "charge": 0.32, "angle_from_the_leaving_atom": 123}, {"atoms": "Si2–O8", "group": "OH", "length_ang": 1.713, "bond_order": 0.65, "charge": -0.83, "hydrogen_bonds_accepted": 1, "angle_from_the_leaving_atom": 118}]}, {"point": "saddle 2", "what": "Between the two ends of its descents, Si2–Si5 breaks.", "unstable_mode_per_cm": "75i", "that_mode_mostly_changes": ["Si2–Si5"], "free_energy_at_25_C_kJ_per_mol": {"ωB97M-V": 95.5, "PBE0-D3(BJ)": 95.4, "r²SCAN-D4": 89.5, "LC-ωPBE-D3(BJ)": 109.9, "CCSD(T)": 111.1, "ωB97M-V in C-PCM": 113.5}, "energy_without_thermal_terms_by_ωB97M-V_kJ_per_mol": 37.8, "centre": "Si2", "centre's_charge": 1.57, "centre's_neighbours": [{"atoms": "Si2–Si5", "group": "SiH₃, which leaves", "length_ang": 3.365, "bond_order": 0.15, "charge": -0.26}, {"atoms": "Si2–F1", "group": "F", "length_ang": 1.635, "bond_order": 0.59, "charge": -0.58, "hydrogen_bonds_accepted": 1, "angle_from_the_leaving_atom": 176}, {"atoms": "Si2–F3", "group": "F", "length_ang": 1.613, "bond_order": 0.63, "charge": -0.57, "hydrogen_bonds_accepted": 0, "angle_from_the_leaving_atom": 78}, {"atoms": "Si2–Si4", "group": "SiH₃", "length_ang": 2.328, "bond_order": 0.93, "charge": 0.33, "angle_from_the_leaving_atom": 77}, {"atoms": "Si2–O6", "group": "OH", "length_ang": 1.655, "bond_order": 0.72, "charge": -0.86, "hydrogen_bonds_accepted": 1, "angle_from_the_leaving_atom": 78}], "other_imaginary_modes_counted_as_real_per_cm": ["55i"]}, {"point": "intermediate 2", "what": "an intermediate with the bond broken and a new group on the centre", "molecules": "Si₂H₄OF₂ + SiH₃⁻ + HF + H₃O⁺ + 2 H₂O", "free_energy_at_25_C_kJ_per_mol": {"ωB97M-V": 80.9, "PBE0-D3(BJ)": 76.9, "r²SCAN-D4": 66.9, "LC-ωPBE-D3(BJ)": 93.2, "CCSD(T)": 91.4, "ωB97M-V in C-PCM": 91.8}, "energy_without_thermal_terms_by_ωB97M-V_kJ_per_mol": 34.2, "centre": "Si2", "centre's_charge": 1.61, "centre's_neighbours": [{"atoms": "Si2–Si5", "group": "SiH₃, which leaves", "length_ang": 4.185, "bond_order": 0, "charge": -0.17}, {"atoms": "Si2–F1", "group": "F", "length_ang": 1.626, "bond_order": 0.61, "charge": -0.57, "hydrogen_bonds_accepted": 1, "angle_from_the_leaving_atom": 90}, {"atoms": "Si2–F3", "group": "F", "length_ang": 1.613, "bond_order": 0.63, "charge": -0.58, "hydrogen_bonds_accepted": 0, "angle_from_the_leaving_atom": 75}, {"atoms": "Si2–Si4", "group": "SiH₃", "length_ang": 2.332, "bond_order": 0.94, "charge": 0.36, "angle_from_the_leaving_atom": 154}, {"atoms": "Si2–O10", "group": "OH", "length_ang": 1.619, "bond_order": 0.81, "charge": -0.88, "hydrogen_bonds_accepted": 1, "angle_from_the_leaving_atom": 44}], "imaginary_modes_counted_as_real_per_cm": ["39i"]}, {"point": "saddle 3", "what": "Between the two ends of its descents, H18 moves from F7 to O6, H19 moves from O8 to F7, H22 moves from O6 to O10 and H24 moves from O10 to Si5.", "unstable_mode_per_cm": "610i", "that_mode_mostly_changes": ["Si5–H24", "O10–H24"], "free_energy_at_25_C_kJ_per_mol": {"ωB97M-V": 85.0, "PBE0-D3(BJ)": 77.0, "r²SCAN-D4": 62.8, "LC-ωPBE-D3(BJ)": 94.4, "CCSD(T)": 97.3, "ωB97M-V in C-PCM": 98.2}, "energy_without_thermal_terms_by_ωB97M-V_kJ_per_mol": 43.7, "centre": "Si2", "centre's_charge": 1.6, "centre's_neighbours": [{"atoms": "Si2–Si5", "group": "SiH₃, which leaves", "length_ang": 4.151, "bond_order": 0, "charge": -0.08}, {"atoms": "Si2–F1", "group": "F", "length_ang": 1.633, "bond_order": 0.59, "charge": -0.57, "hydrogen_bonds_accepted": 1, "angle_from_the_leaving_atom": 96}, {"atoms": "Si2–F3", "group": "F", "length_ang": 1.619, "bond_order": 0.62, "charge": -0.58, "hydrogen_bonds_accepted": 0, "angle_from_the_leaving_atom": 78}, {"atoms": "Si2–Si4", "group": "SiH₃", "length_ang": 2.334, "bond_order": 0.93, "charge": 0.34, "angle_from_the_leaving_atom": 150}, {"atoms": "Si2–O10", "group": "OH", "length_ang": 1.604, "bond_order": 0.87, "charge": -0.92, "hydrogen_bonds_accepted": 1, "angle_from_the_leaving_atom": 39}], "other_changing_bonds": [{"atoms": "Si5–H24", "length_ang": 1.961, "bond_order": 0.41}, {"atoms": "O6–H18", "length_ang": 1.257, "bond_order": 0.37}, {"atoms": "F7–H18", "length_ang": 1.1, "bond_order": 0.45}, {"atoms": "O10–H24", "length_ang": 1.138, "bond_order": 0.48}]}, {"point": "the products' complex", "molecules": "Si₂H₄OF₂ + SiH₄ + HF + 3 H₂O", "free_energy_at_25_C_kJ_per_mol": {"ωB97M-V": -95.4, "PBE0-D3(BJ)": -77.5, "r²SCAN-D4": -91.2, "LC-ωPBE-D3(BJ)": -86.1, "CCSD(T)": -88.3, "ωB97M-V in C-PCM": -93.5}, "energy_without_thermal_terms_by_ωB97M-V_kJ_per_mol": -142.7, "centre": "Si2", "centre's_charge": 1.63, "centre's_neighbours": [{"atoms": "Si2–Si5", "group": "SiH₄, which leaves", "length_ang": 4.091, "bond_order": 0, "charge": 0.57}, {"atoms": "Si2–F1", "group": "F", "length_ang": 1.617, "bond_order": 0.62, "charge": -0.58, "hydrogen_bonds_accepted": 0}, {"atoms": "Si2–F3", "group": "F", "length_ang": 1.619, "bond_order": 0.62, "charge": -0.58, "hydrogen_bonds_accepted": 0}, {"atoms": "Si2–Si4", "group": "SiH₃", "length_ang": 2.334, "bond_order": 0.93, "charge": 0.33}, {"atoms": "Si2–O6", "group": "OH", "length_ang": 1.61, "bond_order": 0.82, "charge": -0.9, "hydrogen_bonds_accepted": 1}]}], "barrier": {"at_25_C_kJ_per_mol": {"ωB97M-V": 95.5, "PBE0-D3(BJ)": 95.4, "r²SCAN-D4": 89.5, "LC-ωPBE-D3(BJ)": 109.9, "CCSD(T)": 111.1, "ωB97M-V in C-PCM": 113.5}, "range_over_the_methods_kJ_per_mol": 24.0, "that_range_as_percent_of_ωB97M-V's_barrier": 25, "by_ωB97M-V_it_runs": "from the separate reactants to saddle 2", "its_parts_by_ωB97M-V_kJ_per_mol": {"energy_in_a_vacuum": 85.8, "the_continuum": -48.1, "zero_point_energy": 2.9, "thermal_enthalpy": -1.4, "minus_T_times_entropy": 56.3}, "the_same_rise_by_the_structures'_B3LYP-D4_kJ_per_mol": 113.9}, "rates": [{"celsius": 25, "barrier_by_ωB97M-V_kJ_per_mol": 95.5, "log10_of_the_rate_per_second_with_1_mol_per_L_of_etchant": {"ωB97M-V": -3.9, "PBE0-D3(BJ)": -3.9, "r²SCAN-D4": -2.9, "LC-ωPBE-D3(BJ)": -6.5, "CCSD(T)": -6.7, "ωB97M-V in C-PCM": -7.1}, "log10_of_the_dilute_rate_constant_from_the_separate_reactants_by_ωB97M-V_L_per_mol_s": -3.9}, {"celsius": 80, "barrier_by_ωB97M-V_kJ_per_mol": 106.3, "log10_of_the_rate_per_second_with_1_mol_per_L_of_etchant": {"ωB97M-V": -2.9, "PBE0-D3(BJ)": -2.8, "r²SCAN-D4": -2.0, "LC-ωPBE-D3(BJ)": -5.0, "CCSD(T)": -5.2, "ωB97M-V in C-PCM": -5.5}}], "another_path": {"mechanism": "associative: the centre takes a new group, and the bond breaks afterwards", "points": ["the reactants' complex", "saddle 1", "intermediate 1", {"point": "saddle 4", "what": "Between the two ends of its descents, Si2–Si5 breaks, H18 moves from O6 to Si5, H20 moves from O8 to F7 and H23 moves from O9 to O6.", "unstable_mode_per_cm": "93i", "that_mode_mostly_changes": ["Si2–Si5", "Si5–H18"], "free_energy_at_25_C_kJ_per_mol": {"ωB97M-V": 100.1, "PBE0-D3(BJ)": 99.3, "r²SCAN-D4": 94.2, "LC-ωPBE-D3(BJ)": 116.0, "CCSD(T)": 115.4, "ωB97M-V in C-PCM": 115.3}, "energy_without_thermal_terms_by_ωB97M-V_kJ_per_mol": 43.7, "centre": "Si2", "centre's_charge": 1.57, "centre's_neighbours": [{"atoms": "Si2–Si5", "group": "SiH₃, which leaves", "length_ang": 3.418, "bond_order": 0.14, "charge": -0.25}, {"atoms": "Si2–F1", "group": "F", "length_ang": 1.623, "bond_order": 0.61, "charge": -0.59, "hydrogen_bonds_accepted": 0, "angle_from_the_leaving_atom": 174}, {"atoms": "Si2–F3", "group": "F", "length_ang": 1.635, "bond_order": 0.59, "charge": -0.56, "hydrogen_bonds_accepted": 1, "angle_from_the_leaving_atom": 82}, {"atoms": "Si2–Si4", "group": "SiH₃", "length_ang": 2.326, "bond_order": 0.94, "charge": 0.35, "angle_from_the_leaving_atom": 74}, {"atoms": "Si2–O6", "group": "OH", "length_ang": 1.645, "bond_order": 0.74, "charge": -0.87, "hydrogen_bonds_accepted": 1, "angle_from_the_leaving_atom": 73}], "other_changing_bonds": [{"atoms": "Si5–H18", "length_ang": 2.493, "bond_order": 0.08}]}, "the products' complex"], "barrier_at_25_C_kJ_per_mol": {"ωB97M-V": 100.1, "PBE0-D3(BJ)": 99.3, "r²SCAN-D4": 94.2, "LC-ωPBE-D3(BJ)": 116.0, "CCSD(T)": 115.4, "ωB97M-V in C-PCM": 115.3}}, "other_minima": [{"point": "intermediate 3", "what": "an adduct", "molecules": "Si₃H₆F₃⁻ + H₃O⁺ + 3 H₂O", "free_energy_at_25_C_kJ_per_mol": {"ωB97M-V": 17.1, "PBE0-D3(BJ)": 22.4, "r²SCAN-D4": 13.6, "LC-ωPBE-D3(BJ)": 20.8, "CCSD(T)": 31.2, "ωB97M-V in C-PCM": 34.0}, "energy_without_thermal_terms_by_ωB97M-V_kJ_per_mol": -51.3, "centre": "Si2", "centre's_charge": 1.18, "centre's_neighbours": [{"atoms": "Si2–Si5", "group": "SiH₃, which leaves", "length_ang": 2.358, "bond_order": 0.92, "charge": 0.3}, {"atoms": "Si2–F1", "group": "F", "length_ang": 1.776, "bond_order": 0.43, "charge": -0.63, "hydrogen_bonds_accepted": 1, "angle_from_the_leaving_atom": 89}, {"atoms": "Si2–F3", "group": "F", "length_ang": 1.771, "bond_order": 0.43, "charge": -0.63, "hydrogen_bonds_accepted": 1, "angle_from_the_leaving_atom": 92}, {"atoms": "Si2–Si4", "group": "SiH₃", "length_ang": 2.351, "bond_order": 0.93, "charge": 0.34, "angle_from_the_leaving_atom": 125}, {"atoms": "Si2–F7", "group": "F", "length_ang": 1.681, "bond_order": 0.56, "charge": -0.57, "hydrogen_bonds_accepted": 1, "angle_from_the_leaving_atom": 120}]}], "net_reaction": {"about": "That bond's reaction with the neutral reagent, between separate molecules in the continuum with no explicit water, each at 1 mol/L but for water, which is pure. Against eight measured equilibria, ωB97M-V's net reactions are 28 kJ/mol (109%) too favourable for the four in which HF replaces a borate's OH, and 6 (47%) off on average for the rest.", "smiles": "F[Si](F)([SiH3])[SiH3] + O >> O[Si](F)(F)[SiH3] + [SiH4]", "free_energy_at_25_C_kJ_per_mol": {"ωB97M-V": -133.8, "PBE0-D3(BJ)": -112.8, "r²SCAN-D4": -127.5, "LC-ωPBE-D3(BJ)": -120.1, "CCSD(T)": -129.5, "ωB97M-V in C-PCM": -138.4}, "energy_without_thermal_terms_by_ωB97M-V_kJ_per_mol": -118.2}, "other_saddles_or_held_points": {"about": "These are the structures' own B3LYP-D4 energies, with no thermal terms, above the reactants' complex. None is on the paths above.", "list": [{"between": ["the reactants' complex", "an adduct"], "is_a_saddle": true, "energy_kJ_per_mol": 7.2, "changing_bonds_ang": ["Si–O 2.28"]}, {"between": ["the reactants' complex", "intermediate 3"], "is_a_saddle": true, "energy_kJ_per_mol": 13.4, "changing_bonds_ang": ["Si–F 2.22", "F–H 1.27", "O–H 1.04", "O–H 1.10", "O–H 1.50"]}, {"between": ["intermediate 2", "an adduct"], "is_a_saddle": false, "energy_kJ_per_mol": 87.4, "changing_bonds_ang": ["Si–Si 3.82"]}, {"between": ["the products' complex", "an adduct"], "is_a_saddle": true, "energy_kJ_per_mol": 94.0, "changing_bonds_ang": ["Si–Si 3.30", "F–H 1.01", "O–H 1.09", "O–H 1.37", "O–H 1.43"]}]}, "starts_in_the_search": 8215, "series": ["Si–SiH₃, with F or SiH₃ on the centre, in which what changes is the number of SiH₃ groups on the centre", "Si(SiH₃)–SiH₃, with H or F on the centre, in which what changes is the number of F groups on the centre", "Si(SiH₃)–SiH₃, with OH or F on the centre, in which what changes is the number of F groups on the centre", "MF₂ with two M′H₃ groups, one of which leaves, in which what changes is the elements M and M′", "Si(SiH₃)F₂–SiH₃ with each etchant"], "structures_ang": {"the separate cluster": ["F 0.910 0.989 1.767", "Si 0.670 0.075 0.439", "F 2.112 -0.649 0.212", "Si 0.292 1.518 -1.384", "Si -0.909 -1.588 0.980", "H 1.452 2.432 -1.536", "H -0.944 2.298 -1.127", "H 0.124 0.700 -2.611", "H -2.196 -0.929 1.316", "H -0.420 -2.374 2.141", "H -1.090 -2.474 -0.197"], "the reactants' complex": ["F -0.227 0.326 1.734", "Si 0.178 1.746 1.021", "F 0.430 2.665 2.362", "Si 2.275 1.574 -0.033", "Si -1.686 2.696 -0.056", "O -0.246 0.103 -1.086", "F -0.999 -3.638 -0.815", "O 1.443 -2.022 2.036", "O -2.515 -1.335 -0.770", "O 0.979 -2.310 -0.618", "H 2.784 0.185 0.072", "H 3.242 2.496 0.618", "H 2.137 1.949 -1.462", "H -2.804 1.721 -0.098", "H -2.129 3.913 0.673", "H -1.302 3.077 -1.438", "H -0.185 0.442 -1.992", "H -1.131 -0.348 -1.028", "H 1.223 -2.250 0.344", "H 2.352 -1.766 2.257", "H 0.920 -1.211 2.163", "H -2.124 -2.233 -0.823", "H -3.161 -1.295 -1.492", "H 0.664 -1.401 -0.851", "H -0.115 -3.083 -0.720"], "saddle 1": ["F -0.595 -1.661 2.667", "Si 0.710 -0.891 2.021", "F 1.458 -0.698 3.536", "Si 0.526 1.426 1.653", "Si 2.344 -2.284 1.063", "O -0.360 -1.137 0.211", "F -2.485 -0.021 0.376", "O -2.498 2.279 -1.089", "O -0.419 1.745 -2.722", "O 0.700 -0.369 -1.849", "H 0.254 1.790 0.242", "H 1.794 2.083 2.070", "H -0.570 1.973 2.501", "H 1.719 -3.447 0.375", "H 3.309 -2.794 2.073", "H 3.105 -1.510 0.045", "H -1.578 -0.514 0.292", "H -0.589 -2.071 0.066", "H 0.199 -0.729 -0.906", "H -3.354 2.357 -1.536", "H -2.564 1.463 -0.547", "H 0.222 0.471 -2.220", "H -1.219 1.963 -2.170", "H 0.636 -1.067 -2.523", "H -0.746 1.641 -3.629"], "intermediate 1": ["F -2.397 1.407 1.532", "Si -1.287 0.752 0.360", "F -0.058 0.031 -0.806", "Si -2.859 -0.716 -0.597", "Si -0.871 2.919 -0.463", "O 0.762 -2.576 -0.767", "F 3.584 -0.421 0.903", "O -0.283 0.155 1.612", "O 1.416 -1.719 1.543", "O 2.492 0.800 -0.837", "H -3.051 -0.395 -2.041", "H -2.374 -2.125 -0.532", "H -4.201 -0.674 0.048", "H 0.072 2.984 -1.613", "H -0.317 3.782 0.621", "H -2.150 3.548 -0.901", "H 0.024 -3.207 -0.770", "H 0.363 -1.710 -1.000", "H 3.136 0.115 0.124", "H 0.722 -0.948 1.610", "H -0.616 0.348 2.503", "H 2.303 -1.282 1.399", "H 1.185 -2.189 0.654", "H 2.863 0.609 -1.713", "H 1.545 0.513 -0.870"], "saddle 2": ["F -2.551 -1.043 0.108", "Si -1.219 -0.662 0.974", "F -1.542 -1.391 2.377", "Si -1.122 1.660 1.093", "Si 1.595 -0.100 2.733", "O -0.103 -1.540 0.125", "F 1.392 0.895 -2.433", "O -0.059 -1.224 -2.494", "O 2.581 0.898 -0.361", "O -2.503 -0.643 -2.817", "H -0.863 2.086 2.486", "H -2.423 2.234 0.646", "H -0.054 2.129 0.182", "H 2.344 -1.343 3.185", "H 0.709 0.098 3.947", "H 2.658 0.939 3.047", "H -2.867 -0.760 -1.921", "H 0.796 -1.411 0.493", "H 2.866 1.798 -0.129", "H 0.490 -0.385 -2.568", "H -0.036 -1.461 -1.516", "H 2.062 0.577 0.425", "H 1.890 0.908 -1.511", "H -1.053 -0.986 -2.696", "H -2.988 -1.272 -3.376"], "intermediate 2": ["F -0.965 0.867 2.036", "Si 0.620 0.577 1.822", "F 0.934 -0.480 3.000", "Si 1.871 2.535 2.026", "Si -0.284 -3.158 0.163", "O 1.714 0.895 -1.970", "F -0.073 0.172 -3.372", "O -1.703 -0.952 -1.691", "O -2.718 0.923 -0.276", "O 0.828 -0.134 0.382", "H 1.565 3.166 3.332", "H 3.307 2.179 1.941", "H 1.493 3.435 0.910", "H 1.059 -3.835 0.000", "H -1.201 -4.248 -0.345", "H -0.486 -3.311 1.656", "H 1.748 1.864 -1.904", "H 0.724 0.519 -2.779", "H -1.079 -0.531 -2.353", "H -2.115 -0.202 -1.115", "H -1.133 -1.569 -1.053", "H 1.461 0.569 -1.069", "H -3.655 0.768 -0.074", "H 0.360 -1.009 0.143", "H -2.271 0.960 0.589"], "saddle 3": ["F -1.082 1.023 1.934", "Si 0.490 0.597 1.813", "F 0.666 -0.353 3.112", "Si 1.835 2.498 1.972", "Si -0.197 -3.189 0.256", "O 1.750 0.610 -1.802", "F -0.068 0.241 -3.253", "O -1.708 -0.887 -1.685", "O -2.866 0.873 -0.294", "O 0.716 -0.253 0.471", "H 1.497 3.255 3.202", "H 3.255 2.068 2.012", "H 1.596 3.338 0.773", "H 1.059 -3.988 0.012", "H -1.210 -3.988 -0.531", "H -0.544 -3.587 1.670", "H 1.953 1.556 -1.715", "H 0.795 0.445 -2.602", "H -1.068 -0.440 -2.334", "H -2.175 -0.145 -1.114", "H -1.156 -1.446 -1.058", "H 1.414 0.310 -0.905", "H -2.876 1.734 -0.743", "H 0.272 -1.285 0.288", "H -2.347 1.014 0.520"], "the products' complex": ["F 3.046 1.057 0.972", "Si 1.972 -0.006 1.548", "F 2.919 -1.213 2.068", "Si 0.740 0.873 3.324", "Si -0.870 2.107 -0.500", "O 1.039 -0.526 0.344", "F -0.431 -1.747 -3.386", "O -2.348 -1.583 -1.953", "O 1.767 -0.813 -2.107", "O -1.465 -1.684 0.551", "H -0.402 -0.034 3.594", "H 1.612 0.967 4.520", "H 0.246 2.218 2.946", "H -1.676 3.305 -0.851", "H -0.821 1.194 -1.665", "H -1.498 1.424 0.655", "H -1.990 -1.119 1.139", "H 0.501 2.540 -0.138", "H 0.987 -1.126 -2.619", "H -1.261 -1.663 -2.769", "H -2.786 -0.726 -2.081", "H 1.343 -0.630 -0.625", "H 2.001 0.044 -2.496", "H -2.048 -1.596 -0.995", "H -0.576 -1.262 0.524"], "saddle 4": ["F 2.327 -0.810 2.178", "Si 1.251 0.171 1.461", "F -0.063 -0.802 1.455", "Si 0.930 2.072 2.761", "Si -0.807 2.196 -0.369", "O 1.888 0.276 -0.052", "F 0.397 -2.710 -2.291", "O -1.339 -2.191 -0.533", "O 2.478 -1.750 -1.726", "O -3.031 -0.538 -1.359", "H 1.513 1.866 4.117", "H 1.620 3.206 2.104", "H -0.521 2.335 2.896", "H -1.150 3.618 0.046", "H -1.088 2.337 -1.860", "H -2.147 1.562 0.014", "H -3.928 -0.757 -1.054", "H 1.335 0.933 -0.548", "H 1.366 -2.281 -2.025", "H -0.652 -2.388 -1.256", "H -2.057 -1.507 -0.893", "H 3.044 -2.392 -1.266", "H 2.314 -1.009 -1.082", "H -0.866 -1.754 0.210", "H -2.812 0.317 -0.928"], "intermediate 3": ["F 0.954 -0.607 1.869", "Si -0.448 0.309 1.277", "F -1.875 1.104 0.593", "Si -1.179 0.872 3.439", "Si 1.027 1.614 -0.019", "O -2.138 0.764 -2.121", "F -1.046 -1.133 0.655", "O 0.318 -2.371 -1.286", "O -0.015 -0.620 -3.043", "O 2.421 -2.110 0.130", "H -1.243 2.355 3.572", "H -0.304 0.359 4.528", "H -2.556 0.352 3.674", "H 0.351 2.615 -0.888", "H 1.935 2.359 0.899", "H 1.891 0.766 -0.885", "H 0.746 -0.023 -3.118", "H -0.771 -0.058 -2.713", "H -2.237 1.638 -2.528", "H 1.233 -2.279 -0.812", "H -0.332 -2.096 -0.595", "H -2.100 0.936 -1.155", "H 0.235 -1.635 -2.043", "H 2.019 -1.556 0.836", "H 3.113 -1.556 -0.266"]}, "run_times": ["search by a learned potential (OrbMol-v2) plus a model of solvation (25 atoms): 383 s on 32 vCPUs (AMD EPYC).", "convergence of saddles, with the descents to their ends, by B3LYP-D4 in C-PCM water, in PySCF, 9 runs (25 atoms): 340 to 835 s each on 8 vCPUs (AMD EPYC, Intel Xeon).", "relaxation of the lowest candidates by B3LYP-D4 in C-PCM water, in PySCF, 5 runs (25 atoms): 321 to 685 s each on 8 vCPUs (AMD EPYC).", "vibrations by B3LYP-D4 in C-PCM water, in PySCF, 9 runs (25 atoms): 508 to 810 s each on 16 vCPUs (AMD EPYC, Intel Xeon).", "search by a learned potential (OrbMol-v2) plus a model of solvation, 2 runs (11 to 14 atoms): 17 to 386 s each on 16 vCPUs (AMD EPYC).", "relaxation of the lowest candidates by B3LYP-D4 in C-PCM water, in PySCF, 5 runs (3 to 14 atoms): 15 to 144 s each on 4 vCPUs (AMD EPYC).", "vibrations by B3LYP-D4 in C-PCM water, in PySCF, 5 runs (3 to 14 atoms): 7 to 233 s each on 4 vCPUs (AMD EPYC).", "search by a learned potential (OrbMol-v2) plus a model of solvation, 3 runs (3 to 9 atoms): 10 to 184 s each on 4 vCPUs (AMD EPYC).", "def2-TZVPD single points in PySCF, in four functionals in SMD water, and in ωB97M-V also in C-PCM and a vacuum, 14 runs (3 to 25 atoms): 18 to 794 s each on 4 vCPUs (AMD EPYC, Intel Xeon)."]}